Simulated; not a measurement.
{"material": "Cr(110) on B-ended ScB₂(0001) (aluminium diboride structure)", "family": "metal films on borides", "design": {"metal": "Cr(110)", "substrate": "ScB2(0001):B"}, "interface": "Cr(110) on B-ended ScB₂(0001) (aluminium diboride structure)", "metal_structure": "bcc", "model": "A clean film on a clean face, at 0 K. It is strained to a common cell with at least six of its atoms to a layer, and never to a smaller one or a multiple of that, even where the two lattices match, so it usually meets the face at many different sites. The work of adhesion is the work to part them, or twice the metal's surface energy if that is less. The contact angle follows from it by the Young–Dupré equation.", "method": "r²SCAN+rVV10 with PAW at 450 eV, in our DFT code. The learned potential PET-MAD searched for the face's reconstruction and the film's placing, and DFT relaxed the lowest that it found, with the ceramic's lower half held and the film's outer layers rigid. There is no dipole correction. Each material's crystal and surface energy, and an insulator's band edges, were calculated once beforehand, and aren't among this design's timed runs.", "check_against_measurements": {"summary": "The work of adhesion was compared with published wetting, mostly read at second hand (Samsonov 1973, Passerone 2006 and 2007, and others). Nearly all is of liquid drops, whose works were divided by 0.78, the median ratio of the liquids' measured tensions to the calculated surface energies. On 18 pairs, changes were 1.21 J/m² off, against 1.36 for predicting none. All 18 were calculated to wet fully, though 13 were measured at over 90°, perhaps on oxidised faces. Each value is then twice the metal's surface energy, whatever the substrate. With one disputed pair, Cu on TiB₂, the method is no better than predicting no change. The height is unchecked. Those pairs are all on TiB₂, ZrB₂ and HfB₂, so the other borides are unchecked, as are films of Sb, Bi and compounds.", "properties": {"work of adhesion": {"bar": "missed, with an error in a change of 1.21 J/m² where at most 0.45 was allowed, and 55% of signs right where 80% were needed", "least_change_taken_as_resolved": "1.3 J/m²"}}}, "warnings": ["This face's ending names its highest atoms, or an ionic crystal's highest cation, which needn't make up its whole outer plane.", "This method makes chromium far too magnetic, with 2.4 to 2.8 μB inside test films and a lattice constant of 2.945 Å in our DFT code, and 2.7 μB and 2.950 Å for the crystal in VASP, against a measured 0.62 μB and 2.884 Å (as quoted by Harris-Lee et al. 2021, arXiv:2103.02532). Held nonmagnetic, in cells of other strains, its surface energy was a quarter higher, and its work to part about 0.1 J/m² higher on three oxides and 1.0 higher on one nitride. So its values needn't be real chromium's.", "The pair was screened for reactions by a potential with no spin, which can miss this metal's."], "work_of_adhesion_J_per_m2": 5.91, "work_to_part_J_per_m2": 5.91, "work_to_part_before_sides_relax_J_per_m2": 6.46, "work_to_part_by_PET_MAD_J_per_m2": 6.38, "given_back_as_sides_relax_J_per_m2": {"film": 0.2, "ceramic": 0.35}, "contact_angle_degrees": 28, "metal_surface_energy_J_per_m2": 3.13, "ceramic_surface_energy_mean_of_both_faces_J_per_m2": 3.67, "first_layer_above_highest_ceramic_atom_angstrom": 1.67, "first_layer_to_nearest_ceramic_atom": {"Cr–B": {"least_angstrom": 2.03, "mean_angstrom": 2.16, "film_atoms": 16, "film_atoms_near_the_least": 16, "near_means_within_angstrom": 0.35}, "Cr–Sc": {"least_angstrom": 3.29, "mean_angstrom": 3.72, "film_atoms": 16, "film_atoms_near_the_least": 4, "near_means_within_angstrom": 0.35}}, "in_the_top_angstrom_of_a_cell_of_the_bare_face": "2 B", "area_angstrom2": 93.9, "film_principal_strains": [0.0101, -0.0528], "angle_as_laid_between_film_shortest_in_plane_bond_and_face_shortest_repeat_degrees": 7.6, "k_mesh": [3, 2, 1], "crystals": ["ScB₂ is indexed in P6/mmm, with a = 3.139 Å, c = 3.518 Å, as DFT relaxed it. It started from the Crystallography Open Database's entry 1510831, which PET-MAD relaxed first."], "structure_relaxed_by_PET_MAD": {"cell_angstrom": [[6.279, 5.438, 0.0], [-7.849, 8.156, 0.0], [0.0, 0.0, 27.621]], "elements": ["B", "B", "B", "B", "B", "B", "B", "B", "B", "B", "B", "B", "B", "B", "B", "B", "B", "B", "B", "B", "B", "B", "Sc", "Sc", "Sc", "Sc", "Sc", "Sc", "Sc", "Sc", "Sc", "Sc", "Sc", "B", "B", "B", "B", "B", "B", "B", "B", "B", "B", "B", "B", "B", "B", "B", "B", "B", "B", "B", "B", "B", "B", "Sc", "Sc", "Sc", "Sc", "Sc", "Sc", "Sc", "Sc", "Sc", "Sc", "Sc", "B", "B", "B", "B", "B", "B", "B", "B", "B", "B", "B", "B", "B", "B", "B", "B", "B", "B", "B", "B", "B", "B", "Sc", "Sc", "Sc", "Sc", "Sc", "Sc", "Sc", "Sc", "Sc", "Sc", "Sc", "Cr", "Cr", "Cr", "Cr", "Cr", "Cr", "Cr", "Cr", "Cr", "Cr", "Cr", "Cr", "Cr", "Cr", "Cr", "Cr", "Cr", "Cr", "Cr", "Cr", "Cr", "Cr", "Cr", "Cr", "Cr", "Cr", "Cr", "Cr", "Cr", "Cr", "Cr", "Cr", "Cr", "Cr", "Cr", "Cr", "Cr", "Cr", "Cr", "Cr", "Cr", "Cr", "Cr", "Cr", "Cr", "Cr", "Cr", "Cr", "Cr", "Cr", "Cr", "Cr", "Cr", "Cr", "Cr", "Cr", "Cr", "Cr", "Cr", "Cr", "Cr", "Cr", "Cr", "Cr"], "positions_angstrom": [[-4.655, 6.346, 14.438], [-3.229, 8.956, 14.385], [-3.22, 3.545, 14.303], [-1.671, 6.318, 14.43], [0.0, 8.893, 14.36], [4.745, 6.405, 14.291], [-0.103, 3.729, 14.42], [1.684, 6.274, 14.29], [-1.44, 11.905, 14.382], [-6.317, 9.241, 14.289], [3.214, 3.649, 14.099], [-3.16, 7.213, 14.062], [-1.596, 9.948, 14.52], [-1.713, 4.487, 14.281], [0.074, 7.091, 14.345], [1.474, 9.853, 14.376], [-0.061, 1.918, 14.299], [1.689, 4.466, 14.405], [3.169, 7.216, 14.268], [-6.242, 7.449, 14.329], [-4.702, 10.054, 14.306], [4.769, 4.559, 14.436], [-4.713, 8.205, 12.533], [-3.074, 10.873, 12.581], [-3.194, 5.401, 12.536], [-1.561, 8.127, 12.554], [-0.008, 10.869, 12.639], [-1.588, 2.746, 12.529], [-0.012, 5.412, 12.556], [1.544, 8.1, 12.549], [0.029, 0.045, 12.557], [1.556, 2.776, 12.518], [3.184, 5.434, 12.513], [-4.718, 6.34, 10.78], [-3.135, 9.061, 10.775], [-3.15, 3.615, 10.765], [-1.577, 6.334, 10.774], [-0.003, 9.055, 10.776], [4.721, 6.348, 10.76], [-0.005, 3.63, 10.761], [1.569, 6.333, 10.759], [-1.555, 11.784, 10.781], [-6.273, 9.074, 10.766], [3.157, 3.622, 10.755], [-3.141, 7.245, 10.76], [-1.561, 9.965, 10.789], [-1.579, 4.531, 10.759], [-0.004, 7.234, 10.773], [1.551, 9.96, 10.778], [0.002, 1.818, 10.758], [1.575, 4.536, 10.762], [3.138, 7.245, 10.762], [-6.275, 7.25, 10.778], [-4.698, 9.981, 10.765], [4.725, 4.531, 10.774], [-4.709, 8.156, 9.002], [-3.139, 10.875, 9.002], [-3.139, 5.438, 9.002], [-1.57, 8.156, 9.002], [0.0, 10.875, 9.002], [-1.57, 2.719, 9.002], [0.0, 5.438, 9.002], [1.57, 8.156, 9.002], [0.0, 0.0, 9.002], [1.57, 2.719, 9.002], [3.139, 5.438, 9.002], [-4.709, 6.344, 7.219], [-3.139, 9.063, 7.219], [-3.139, 3.625, 7.219], [-1.569, 6.344, 7.219], [0.0, 9.063, 7.219], [4.709, 6.344, 7.219], [0.0, 3.625, 7.219], [1.57, 6.344, 7.219], [-1.569, 11.782, 7.219], [-6.278, 9.063, 7.219], [3.14, 3.625, 7.219], [-3.14, 7.25, 7.218], [-1.57, 9.969, 7.218], [-1.57, 4.531, 7.218], [-0.001, 7.25, 7.218], [1.569, 9.969, 7.218], [-0.001, 1.812, 7.218], [1.569, 4.531, 7.218], [3.139, 7.25, 7.218], [-6.279, 7.25, 7.218], [-4.71, 9.969, 7.218], [4.708, 4.531, 7.218], [-4.709, 8.156, 5.5], [-3.139, 10.875, 5.5], [-3.139, 5.437, 5.5], [-1.57, 8.156, 5.5], [0.0, 10.875, 5.5], [-1.57, 2.718, 5.5], [0.0, 5.437, 5.5], [1.57, 8.156, 5.5], [-1.57, 13.594, 5.5], [1.57, 2.718, 5.5], [3.139, 5.437, 5.5], [-0.766, 7.526, 16.19], [2.613, 10.254, 16.085], [-2.71, 9.487, 16.362], [0.438, 12.086, 16.215], [-4.661, 11.478, 16.094], [-1.545, 13.983, 15.823], [-6.77, 13.547, 16.181], [-3.306, 16.293, 15.772], [1.71, 7.894, 15.786], [-1.175, 5.123, 16.2], [-0.157, 9.862, 16.187], [-3.207, 7.146, 16.067], [-2.23, 11.689, 16.281], [-5.181, 8.974, 16.085], [-4.319, 13.873, 15.934], [-7.046, 11.068, 16.115], [0.885, 8.813, 18.056], [-2.261, 6.061, 18.126], [-1.121, 10.826, 18.174], [-4.275, 8.064, 18.142], [-3.127, 12.874, 18.069], [-6.226, 10.07, 18.021], [-5.033, 14.934, 17.94], [-8.176, 12.1, 18.064], [0.28, 6.476, 18.076], [3.419, 9.098, 17.987], [-1.714, 8.449, 18.141], [1.485, 11.16, 18.088], [-3.735, 10.454, 18.164], [-0.557, 13.17, 18.072], [-5.663, 12.538, 18.077], [-2.512, 15.192, 17.948], [-0.731, 7.413, 20.038], [2.408, 10.132, 20.038], [-2.693, 9.452, 20.038], [0.446, 12.171, 20.038], [-4.655, 11.491, 20.038], [-1.516, 14.21, 20.038], [-6.618, 13.53, 20.038], [-3.478, 16.249, 20.038], [1.82, 7.753, 20.038], [-1.32, 5.034, 20.038], [-0.142, 9.792, 20.038], [-3.282, 7.073, 20.038], [-2.104, 11.831, 20.038], [-5.244, 9.112, 20.038], [-4.067, 13.87, 20.038], [-7.206, 11.151, 20.038], [0.839, 8.772, 22.121], [-2.301, 6.053, 22.121], [-1.124, 10.811, 22.121], [-4.263, 8.092, 22.121], [-3.086, 12.85, 22.121], [-6.225, 10.132, 22.121], [-5.048, 14.89, 22.121], [-8.187, 12.171, 22.121], [0.25, 6.393, 22.121], [3.39, 9.112, 22.121], [-1.712, 8.432, 22.121], [1.427, 11.151, 22.121], [-3.674, 10.471, 22.121], [-0.535, 13.19, 22.121], [-5.636, 12.51, 22.121], [-2.497, 15.229, 22.121]]}, "structure_relaxed_by_DFT": {"cell_angstrom": [[6.279, 5.438, 0.0], [-7.849, 8.156, 0.0], [0.0, 0.0, 27.621]], "elements": ["B", "B", "B", "B", "B", "B", "B", "B", "B", "B", "B", "B", "B", "B", "B", "B", "B", "B", "B", "B", "B", "B", "Sc", "Sc", "Sc", "Sc", "Sc", "Sc", "Sc", "Sc", "Sc", "Sc", "Sc", "B", "B", "B", "B", "B", "B", "B", "B", "B", "B", "B", "B", "B", "B", "B", "B", "B", "B", "B", "B", "B", "B", "Sc", "Sc", "Sc", "Sc", "Sc", "Sc", "Sc", "Sc", "Sc", "Sc", "Sc", "B", "B", "B", "B", "B", "B", "B", "B", "B", "B", "B", "B", "B", "B", "B", "B", "B", "B", "B", "B", "B", "B", "Sc", "Sc", "Sc", "Sc", "Sc", "Sc", "Sc", "Sc", "Sc", "Sc", "Sc", "Cr", "Cr", "Cr", "Cr", "Cr", "Cr", "Cr", "Cr", "Cr", "Cr", "Cr", "Cr", "Cr", "Cr", "Cr", "Cr", "Cr", "Cr", "Cr", "Cr", "Cr", "Cr", "Cr", "Cr", "Cr", "Cr", "Cr", "Cr", "Cr", "Cr", "Cr", "Cr", "Cr", "Cr", "Cr", "Cr", "Cr", "Cr", "Cr", "Cr", "Cr", "Cr", "Cr", "Cr", "Cr", "Cr", "Cr", "Cr", "Cr", "Cr", "Cr", "Cr", "Cr", "Cr", "Cr", "Cr", "Cr", "Cr", "Cr", "Cr", "Cr", "Cr", "Cr", "Cr"], "positions_angstrom": [[-4.669, 6.359, 14.343], [-3.205, 9.002, 14.302], [-3.221, 3.555, 14.228], [-1.623, 6.313, 14.365], [-0.023, 8.922, 14.28], [4.737, 6.388, 14.227], [-0.095, 3.676, 14.285], [1.649, 6.282, 14.247], [-1.469, 11.864, 14.288], [-6.306, 9.176, 14.207], [3.181, 3.645, 14.062], [-3.143, 7.236, 14.042], [-1.586, 9.948, 14.425], [-1.681, 4.489, 14.228], [0.053, 7.155, 14.231], [1.492, 9.868, 14.292], [-0.028, 1.898, 14.232], [1.645, 4.493, 14.306], [3.165, 7.219, 14.201], [-6.231, 7.39, 14.236], [-4.721, 10.042, 14.226], [4.776, 4.552, 14.366], [-4.704, 8.193, 12.516], [-3.09, 10.881, 12.564], [-3.185, 5.41, 12.537], [-1.566, 8.127, 12.52], [-0.007, 10.866, 12.609], [-1.592, 2.732, 12.496], [-0.013, 5.414, 12.52], [1.553, 8.11, 12.505], [0.022, 0.03, 12.518], [1.558, 2.763, 12.488], [3.173, 5.432, 12.496], [-4.716, 6.339, 10.759], [-3.136, 9.066, 10.757], [-3.15, 3.623, 10.75], [-1.577, 6.336, 10.757], [-0.004, 9.062, 10.766], [4.716, 6.346, 10.746], [-0.006, 3.629, 10.743], [1.567, 6.337, 10.753], [-1.56, 11.782, 10.765], [-6.273, 9.071, 10.752], [3.15, 3.624, 10.751], [-3.142, 7.246, 10.755], [-1.566, 9.971, 10.771], [-1.579, 4.534, 10.754], [-0.005, 7.24, 10.754], [1.555, 9.967, 10.758], [0.0, 1.818, 10.749], [1.572, 4.536, 10.749], [3.136, 7.246, 10.741], [-6.276, 7.248, 10.766], [-4.7, 9.978, 10.75], [4.722, 4.532, 10.754], [-4.709, 8.156, 9.002], [-3.139, 10.875, 9.002], [-3.139, 5.438, 9.002], [-1.57, 8.156, 9.002], [0.0, 10.875, 9.002], [-1.57, 2.719, 9.002], [0.0, 5.438, 9.002], [1.57, 8.156, 9.002], [0.0, 0.0, 9.002], [1.57, 2.719, 9.002], [3.139, 5.438, 9.002], [-4.709, 6.344, 7.219], [-3.139, 9.063, 7.219], [-3.139, 3.625, 7.219], [-1.569, 6.344, 7.219], [0.0, 9.063, 7.219], [4.709, 6.344, 7.219], [0.0, 3.625, 7.219], [1.57, 6.344, 7.219], [-1.569, 11.782, 7.219], [-6.278, 9.063, 7.219], [3.14, 3.625, 7.219], [-3.14, 7.25, 7.218], [-1.57, 9.969, 7.218], [-1.57, 4.531, 7.218], [-0.001, 7.25, 7.218], [1.569, 9.969, 7.218], [-0.001, 1.812, 7.218], [1.569, 4.531, 7.218], [3.139, 7.25, 7.218], [-6.279, 7.25, 7.218], [-4.71, 9.969, 7.218], [4.708, 4.531, 7.218], [-4.709, 8.156, 5.5], [-3.139, 10.875, 5.5], [-3.139, 5.437, 5.5], [-1.57, 8.156, 5.5], [0.0, 10.875, 5.5], [-1.57, 2.718, 5.5], [0.0, 5.437, 5.5], [1.57, 8.156, 5.5], [-1.57, 13.594, 5.5], [1.57, 2.718, 5.5], [3.139, 5.437, 5.5], [-0.751, 7.482, 16.182], [2.582, 10.225, 16.12], [-2.665, 9.451, 16.345], [0.428, 12.079, 16.2], [-4.607, 11.44, 16.096], [-1.536, 14.05, 15.882], [-6.741, 13.527, 16.208], [-3.32, 16.296, 15.785], [1.722, 7.851, 15.818], [-1.182, 5.102, 16.23], [-0.139, 9.86, 16.173], [-3.212, 7.106, 16.07], [-2.203, 11.72, 16.284], [-5.184, 8.995, 16.089], [-4.291, 13.872, 15.964], [-7.062, 11.092, 16.122], [0.874, 8.791, 18.186], [-2.259, 6.054, 18.238], [-1.109, 10.811, 18.294], [-4.251, 8.054, 18.247], [-3.107, 12.849, 18.193], [-6.205, 10.076, 18.175], [-5.039, 14.913, 18.108], [-8.162, 12.122, 18.214], [0.274, 6.432, 18.236], [3.424, 9.092, 18.134], [-1.694, 8.435, 18.265], [1.473, 11.142, 18.228], [-3.699, 10.442, 18.274], [-0.527, 13.166, 18.203], [-5.636, 12.505, 18.199], [-2.492, 15.19, 18.081], [-0.716, 7.401, 20.304], [2.423, 10.12, 20.304], [-2.678, 9.441, 20.304], [0.461, 12.159, 20.304], [-4.64, 11.48, 20.304], [-1.501, 14.198, 20.304], [-6.603, 13.519, 20.304], [-3.463, 16.238, 20.304], [1.835, 7.741, 20.304], [-1.305, 5.022, 20.304], [-0.128, 9.78, 20.304], [-3.267, 7.062, 20.304], [-2.09, 11.82, 20.304], [-5.229, 9.101, 20.304], [-4.052, 13.859, 20.304], [-7.191, 11.14, 20.304], [0.854, 8.761, 22.387], [-2.286, 6.042, 22.387], [-1.109, 10.8, 22.387], [-4.248, 8.081, 22.387], [-3.071, 12.839, 22.387], [-6.21, 10.12, 22.387], [-5.033, 14.878, 22.387], [-8.172, 12.159, 22.387], [0.265, 6.382, 22.387], [3.404, 9.101, 22.387], [-1.697, 8.421, 22.387], [1.442, 11.14, 22.387], [-3.659, 10.46, 22.387], [-0.52, 13.179, 22.387], [-5.622, 12.499, 22.387], [-2.482, 15.218, 22.387]]}, "notes_on_the_results": {"warnings": ["The ceramic's top, from which the height is taken, is at its highest B, and 0.27 Å above the bare face's. Of the atoms in its outer 1 Å, 10 of 22 B have risen by 0.12 to 0.27 Å and 1 of 22 B has sunk by 0.12 Å. The rest have kept their heights within 0.1 Å."]}, "run_times": ["search of a film's placings with PET-MAD (163 atoms): 110 s on 16 vCPUs (AMD EPYC).", "r²SCAN+rVV10 relaxation of a slab in our DFT code (163 atoms): 2,449 s on 60 vCPUs (AMD EPYC).", "r²SCAN+rVV10 relaxation of a slab in our DFT code, 5 runs (64 to 99 atoms): 45 to 482 s each on 16 vCPUs (AMD EPYC)."]}